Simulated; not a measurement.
{"material": "amorphous Ga₀.₇Nb₀.₃O₁.₈ on monolayer MoS₂", "family": "amorphous insulators on monolayer channels", "design": {"channel": "MoS2", "host": "Ga", "guest": "Nb", "share": 0.3, "nitrogen": 0}, "what": "one cell of amorphous Ga₀.₇Nb₀.₃O₁.₈", "formula": "Ga28Nb12O72", "method": "Quenched from the melt with the learned potential PET-MAD, which also gave the vibrations, and relaxed with its cell in r²SCAN (our DFT code). The gap with vibrations is from one snapshot, so its difference from the gap at rest is noisy. A gap is at Γ. It passes over one filled level for every 20 anions, and up to as many empty ones that are spread over fewer than ten atoms. The optical permittivity is from r²SCAN in VASP.", "check_against_measurements": {"summary": "This method failed its check, against 20 barriers for holes by photoemission on MoS₂ and WS₂ of one or more layers. A change of insulator was 1.31 eV off (root mean square), where 0.5 was allowed and predicting no change gives 1.28. The values were 1.0 eV off, and the worst, one each of TiO₂ and ZnO, 2.5 eV. Three changes of channel on silica were 0.95 eV off, against 0.57. Six conduction edges by internal photoemission were from 0.4 eV too low to 1.4 eV too high. These figures are from before hydrogen was tethered to the anions in the melt. The channel's gap, which the barrier for electrons subtracts, is unchecked, as are the density, the permittivity and the bonds.", "properties": {}}, "caveats": ["By our own rule, a cell is partly crystallised if its cations' strongest Bragg peak is over half a perfect crystal's. Glassy ones have 0.15 to 0.4 of it, and some lie between.", "The hybrid's gaps of these glasses can miss those of real films by about 2 eV either way. Silica's is 9.9 eV against a measured 8.9 (Afanas'ev and Stesmans, 2000)."], "quench_ps": 14.7, "partly_crystallised": false, "density_g_cm3": 4.561, "optical_permittivity_zz": 3.596, "gap_ev": {"r2scan": 3.609, "hse06": 4.738, "dielectric_dependent_pbe0": 5.772, "dielectric_dependent_pbe0_with_vibrations": 5.523}, "cations": {"Ga": {"anions_around": 4.393, "median_bond_angstrom": 1.874}, "Nb": {"anions_around": 5.583, "median_bond_angstrom": 1.99}}, "largest_force_left_ev_angstrom": 0.057, "structure_from_learned_potential": {"lattice_angstrom": [[11.541, 0.0, 0.0], [0.0, 11.541, 0.0], [0.0, 0.0, 11.541]], "sites_fractional": [["O", 0.3442, 0.2557, 0.6008], ["Ga", 0.2085, 0.8067, 0.2155], ["Ga", 0.4258, 0.5792, 0.8834], ["Ga", 0.2282, 0.9879, 0.7822], ["Ga", 0.6317, 0.601, 0.716], ["O", 0.6524, 0.2042, 0.1953], ["O", 0.8999, 0.0079, 0.29], ["O", 0.6835, 0.7091, 0.6094], ["Ga", 0.6298, 0.5192, 0.4619], ["O", 0.5042, 0.5881, 0.3692], ["O", 0.0012, 0.2654, 0.9728], ["Nb", 0.2953, 0.5742, 0.6202], ["Ga", 0.4413, 0.7316, 0.3445], ["O", 0.0852, 0.2309, 0.227], ["O", 0.5895, 0.0411, 0.7516], ["O", 0.0285, 0.4688, 0.2905], ["O", 0.8646, 0.1343, 0.0946], ["O", 0.6941, 0.9356, 0.1152], ["O", 0.5981, 0.4765, 0.6115], ["Ga", 0.4684, 0.9673, 0.8553], ["Nb", 0.9775, 0.3352, 0.3302], ["Nb", 0.0057, 0.4366, 0.9721], ["Ga", 0.27, 0.0389, 0.0495], ["Ga", 0.4211, 0.7961, 0.0624], ["O", 0.325, 0.0428, 0.9013], ["O", 0.4425, 0.975, 0.5244], ["Nb", 0.7332, 0.5498, 0.9826], ["O", 0.961, 0.8327, 0.0436], ["O", 0.9816, 0.2836, 0.6987], ["Ga", 0.7892, 0.1274, 0.2434], ["O", 0.2959, 0.7799, 0.3422], ["Ga", 0.9085, 0.8491, 0.2905], ["O", 0.9253, 0.6936, 0.2428], ["O", 0.3823, 0.7004, 0.5575], ["O", 0.3861, 0.4483, 0.499], ["O", 0.9595, 0.5446, 0.632], ["Nb", 0.6068, 0.9172, 0.2482], ["O", 0.9518, 0.746, 0.8036], ["Nb", 0.9711, 0.8811, 0.8901], ["O", 0.8687, 0.8499, 0.457], ["Ga", 0.2435, 0.1949, 0.2559], ["O", 0.5217, 0.8446, 0.9491], ["Ga", 0.6779, 0.3612, 0.2382], ["Ga", 0.518, 0.1462, 0.1097], ["O", 0.8522, 0.0768, 0.6433], ["O", 0.8294, 0.1739, 0.408], ["O", 0.1254, 0.8912, 0.8578], ["O", 0.5698, 0.517, 0.9752], ["Ga", 0.0247, 0.1552, 0.0969], ["Ga", 0.5648, 0.0402, 0.5878], ["O", 0.7439, 0.6168, 0.4167], ["O", 0.0575, 0.498, 0.8376], ["O", 0.7408, 0.7919, 0.288], ["O", 0.7262, 0.7042, 0.0278], ["O", 0.1536, 0.6847, 0.1275], ["Ga", 0.7739, 0.6347, 0.257], ["O", 0.7157, 0.513, 0.1745], ["O", 0.2305, 0.0732, 0.3588], ["O", 0.744, 0.5633, 0.8245], ["O", 0.1158, 0.0384, 0.0646], ["O", 0.309, 0.3121, 0.3443], ["O", 0.3504, 0.6711, 0.9974], ["O", 0.8399, 0.3185, 0.2404], ["O", 0.0111, 0.0317, 0.4954], ["O", 0.5175, 0.2958, 0.7691], ["O", 0.6937, 0.0123, 0.3502], ["O", 0.5632, 0.8191, 0.4084], ["Ga", 0.0004, 0.1231, 0.7086], ["Ga", 0.5815, 0.1888, 0.8683], ["Ga", 0.2471, 0.3279, 0.4976], ["O", 0.7435, 0.1807, 0.8574], ["O", 0.8931, 0.386, 0.4741], ["O", 0.506, 0.7758, 0.1968], ["O", 0.9404, 0.0438, 0.8402], ["O", 0.4935, 0.0217, 0.2096], ["O", 0.5981, 0.3878, 0.3796], ["Ga", 0.8342, 0.2348, 0.9739], ["Nb", 0.7111, 0.7899, 0.4767], ["Ga", 0.9972, 0.6879, 0.1024], ["Nb", 0.0042, 0.3968, 0.5875], ["O", 0.1267, 0.4605, 0.0682], ["O", 0.3655, 0.5035, 0.7409], ["O", 0.5444, 0.0657, 0.9661], ["O", 0.3362, 0.166, 0.1284], ["O", 0.6996, 0.9501, 0.5556], ["O", 0.5159, 0.6671, 0.792], ["O", 0.0837, 0.8657, 0.3045], ["O", 0.3437, 0.4597, 0.9766], ["O", 0.1737, 0.458, 0.5727], ["O", 0.3625, 0.9023, 0.7441], ["Ga", 0.4746, 0.4018, 0.036], ["Ga", 0.0336, 0.6288, 0.7416], ["Ga", 0.6807, 0.8507, 0.9811], ["Nb", 0.4905, 0.3215, 0.6153], ["O", 0.5019, 0.3849, 0.1918], ["O", 0.181, 0.6608, 0.6904], ["O", 0.9201, 0.5754, 0.0223], ["O", 0.2099, 0.8869, 0.549], ["O", 0.2989, 0.8902, 0.1095], ["O", 0.1501, 0.0881, 0.6939], ["Ga", 0.2569, 0.5599, 0.0807], ["Ga", 0.3644, 0.8579, 0.5895], ["O", 0.8208, 0.3936, 0.982], ["O", 0.5752, 0.2001, 0.5582], ["Ga", 0.7697, 0.0374, 0.7815], ["Nb", 0.8377, 0.0319, 0.4735], ["Nb", 0.1402, 0.9638, 0.4306], ["Nb", 0.4203, 0.4464, 0.3215], ["O", 0.0917, 0.2907, 0.4652], ["O", 0.7768, 0.9017, 0.8666], ["O", 0.5468, 0.2709, 0.0039], ["O", 0.3256, 0.5319, 0.2277]]}, "structure_after_r2scan": {"lattice_angstrom": [[11.336, -0.062, 0.08], [-0.062, 11.779, 0.114], [0.08, 0.114, 11.505]], "sites_fractional": [["O", 0.3796, 0.2885, 0.5681], ["Ga", 0.2042, 0.8092, 0.2054], ["Ga", 0.4281, 0.5857, 0.8805], ["Ga", 0.2329, 0.9905, 0.7803], ["Ga", 0.6443, 0.5957, 0.7161], ["O", 0.6441, 0.2051, 0.2057], ["O", 0.8959, 0.0011, 0.2806], ["O", 0.6928, 0.7011, 0.6056], ["Ga", 0.6244, 0.5254, 0.4584], ["O", 0.4987, 0.5908, 0.3695], ["O", 0.006, 0.2678, 0.9784], ["Nb", 0.2741, 0.5825, 0.6123], ["Ga", 0.4258, 0.7338, 0.3724], ["O", 0.0831, 0.2299, 0.236], ["O", 0.6005, 0.0342, 0.7522], ["O", 0.0347, 0.463, 0.3115], ["O", 0.8595, 0.1452, 0.1028], ["O", 0.6915, 0.9296, 0.1167], ["O", 0.6023, 0.4754, 0.6104], ["Ga", 0.4748, 0.97, 0.8593], ["Nb", 0.9719, 0.3321, 0.3421], ["Nb", 0.0075, 0.436, 0.9733], ["Ga", 0.2706, 0.0431, 0.0482], ["Ga", 0.4216, 0.7963, 0.0643], ["O", 0.3281, 0.0476, 0.8988], ["O", 0.4506, 0.9749, 0.5296], ["Nb", 0.7363, 0.5479, 0.9858], ["O", 0.9611, 0.83, 0.0421], ["O", 0.9727, 0.2768, 0.7192], ["Ga", 0.7789, 0.1179, 0.2474], ["O", 0.2859, 0.8047, 0.343], ["Ga", 0.9091, 0.8467, 0.2783], ["O", 0.9225, 0.6913, 0.2385], ["O", 0.3763, 0.709, 0.5441], ["O", 0.3236, 0.4896, 0.4702], ["O", 0.9343, 0.5292, 0.6417], ["Nb", 0.5986, 0.9118, 0.2504], ["O", 0.9473, 0.745, 0.803], ["Nb", 0.97, 0.877, 0.8867], ["O", 0.8741, 0.8439, 0.4462], ["Ga", 0.2441, 0.1957, 0.2603], ["O", 0.5257, 0.8462, 0.9506], ["Ga", 0.6683, 0.36, 0.2468], ["Ga", 0.5148, 0.1476, 0.1132], ["O", 0.8639, 0.0712, 0.6381], ["O", 0.8406, 0.1623, 0.4002], ["O", 0.1269, 0.8923, 0.8524], ["O", 0.5726, 0.5131, 0.9697], ["Ga", 0.0232, 0.1573, 0.1064], ["Ga", 0.5816, 0.0284, 0.5881], ["O", 0.7441, 0.6152, 0.41], ["O", 0.058, 0.5045, 0.8389], ["O", 0.7369, 0.7898, 0.2847], ["O", 0.7263, 0.6996, 0.0331], ["O", 0.1543, 0.6859, 0.1213], ["Ga", 0.7673, 0.6363, 0.2487], ["O", 0.7081, 0.5124, 0.1749], ["O", 0.2416, 0.0676, 0.3548], ["O", 0.7552, 0.5625, 0.8266], ["O", 0.1143, 0.044, 0.0683], ["O", 0.3052, 0.3173, 0.3407], ["O", 0.3542, 0.6747, 0.9937], ["O", 0.8311, 0.3343, 0.2561], ["O", 0.0236, 0.0113, 0.4794], ["O", 0.5369, 0.285, 0.7538], ["O", 0.6892, 0.0064, 0.3511], ["O", 0.5616, 0.8162, 0.414], ["Ga", 0.0063, 0.1228, 0.7122], ["Ga", 0.5862, 0.1918, 0.8718], ["Ga", 0.2422, 0.3436, 0.4992], ["O", 0.7499, 0.1792, 0.8586], ["O", 0.8845, 0.3677, 0.4887], ["O", 0.4918, 0.7767, 0.2077], ["O", 0.9434, 0.0401, 0.8415], ["O", 0.4907, 0.0183, 0.2078], ["O", 0.583, 0.3861, 0.3972], ["Ga", 0.838, 0.2377, 0.9737], ["Nb", 0.7155, 0.7845, 0.4721], ["Ga", 0.9957, 0.6859, 0.0981], ["Nb", 0.9945, 0.3875, 0.6042], ["O", 0.1266, 0.4623, 0.0717], ["O", 0.3429, 0.5408, 0.7443], ["O", 0.5459, 0.07, 0.9688], ["O", 0.3372, 0.1675, 0.1288], ["O", 0.713, 0.9372, 0.5558], ["O", 0.5292, 0.6661, 0.7899], ["O", 0.0801, 0.8649, 0.2926], ["O", 0.3455, 0.4644, 0.9738], ["O", 0.1623, 0.4431, 0.6098], ["O", 0.3683, 0.9008, 0.7515], ["Ga", 0.4748, 0.4026, 0.0367], ["Ga", 0.0126, 0.6235, 0.7363], ["Ga", 0.6858, 0.8447, 0.9852], ["Nb", 0.5354, 0.3093, 0.5963], ["O", 0.5002, 0.3923, 0.1944], ["O", 0.1478, 0.6677, 0.6563], ["O", 0.9207, 0.5727, 0.0231], ["O", 0.217, 0.8924, 0.5581], ["O", 0.297, 0.892, 0.0991], ["O", 0.1595, 0.0957, 0.6943], ["Ga", 0.2555, 0.5642, 0.0718], ["Ga", 0.3708, 0.8591, 0.5983], ["O", 0.8218, 0.3931, 0.9847], ["O", 0.6105, 0.1811, 0.5512], ["Ga", 0.7759, 0.0379, 0.783], ["Nb", 0.8517, 0.021, 0.4681], ["Nb", 0.1607, 0.9469, 0.4206], ["Nb", 0.4054, 0.4576, 0.3174], ["O", 0.0901, 0.2897, 0.4794], ["O", 0.7801, 0.9005, 0.8682], ["O", 0.5454, 0.2729, 0.0038], ["O", 0.322, 0.5432, 0.2184]]}, "run_times": ["r²SCAN and HSE06 on the channel in our DFT code, 2 runs (3 to 12 atoms): 8 to 30 s each on 16 vCPUs (AMD EPYC, Intel Xeon).", "melt, quench and vibrations of the glass with PET-MAD, 6 runs (112 atoms): 2,828 to 3,188 s each on 4 vCPUs (AMD EPYC).", "r²SCAN relaxation of the glass in our DFT code, 6 runs (112 atoms): 239 to 652 s each on 16 vCPUs (AMD EPYC).", "levels of the glass in our DFT code, once with HSE06 and twice with dielectric-dependent PBE0, 6 runs (112 atoms): 345 to 724 s each on 16 vCPUs (AMD EPYC, Intel Xeon).", "melt and quench of the film with PET-MAD, 16 runs (135 atoms): 1,476 to 3,249 s each on 4 vCPUs (AMD EPYC, Intel Xeon).", "relaxation of the sheet on the film with PET-MAD and D3, 16 runs (171 atoms): 397 to 659 s each on 4 vCPUs (AMD EPYC, Intel Xeon).", "r²SCAN+rVV10 relaxation of the stack in our DFT code, 16 runs (171 atoms): 58 to 159 s each on 16 vCPUs (AMD EPYC, Intel Xeon)."]}